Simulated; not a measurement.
{"formula": "Ni8Ir2Ge", "space_group": "C2/m", "property": "relaxed structure and formation energy", "method": {"name": "r²SCAN", "program": "dft", "known_error": "On magnetic metals in our tests, it missed measured formation enthalpies by 0.08 eV per atom and volumes by 2% on average. Its competing phases and elements may have used any of our builds. Put on one zero, their energies agreed within 0.13 meV per atom in nine of ten, but about one magnetic run in fifty ended in another state."}, "notes": ["A learned potential took the relaxation's first steps, and DFT finished it. No distortion of lower symmetry was looked for, except any that an order of spins or orbitals brings, so the crystal may be unstable against one.", "The values with spin–orbit coupling rest on a further run, with no atom moved and the spins started along c. All the others leave it out.", "The hull is built from a list of measured and predicted phases of these elements, in the same method. Most of those were relaxed by a learned potential and then loosely by DFT, which in a few left the potential's cell as it was.", "In our tests the cohesive energies of 22 transition metals missed by 0.4 eV per atom on average, and a compound carries its elements' errors in proportion.", "The states at the Fermi level are averaged over about 0.1 eV.", "A label such as Ni1 counts that element's sites, in the structure's order.", "The formation energy is relative to ferromagnetic fcc Ni, fcc Ir and diamond Ge.", "Our list of phases has no other structure of this formula, so none was compared.", "r²SCAN can give a metal moments that are too large, or that the real one lacks, and can choose the wrong order."], "values": {"formation_energy_eV_per_atom": -0.057, "energy_above_hull_meV_per_atom": 40, "cohesive_energy_eV_per_atom": 5.09, "band_gap_eV": 0.0, "states_at_fermi_level_per_eV_per_atom": 1.09, "unenhanced_sommerfeld_coefficient_mJ_per_K2_per_mol_of_atoms": 2.58, "density_g_per_cm3": 12.19, "volume_Å3_per_atom": 11.47, "magnetic_order": "ferromagnetic", "kind_of_order_is_decided_in_this_method": true, "net_moment_μB_per_formula_unit": 4.62, "formation_energy_with_spin_orbit_eV_per_atom": -0.063, "band_gap_with_spin_orbit_eV": 0.0, "states_at_fermi_level_with_spin_orbit_per_eV_per_atom": 1.15, "dimensions_of_bonding": 3, "is_polar": false, "nearest_neighbours_Å": {"Ni–Ir": 2.48, "Ni–Ni": 2.48, "Ni–Ge": 2.49}, "neighbours": {"Ni1": "8 Ni at 2.48 to 2.59 Å, 1 Ge at 2.50 Å and 3 Ir (2 at 2.53 and 1 at 2.61 Å) [cuboctahedron]", "Ni2": "3 Ir (1 at 2.50 and 2 at 2.54 Å), 1 Ge at 2.50 Å and 8 Ni (2 at 2.52, 4 at 2.53 and 2 at 2.59 Å) [cuboctahedron]", "Ni3": "2 Ge at 2.49 Å, 7 Ni at 2.50 to 2.59 Å and 3 Ir (1 at 2.57 and 2 at 2.58 Å) [cuboctahedron]", "Ni4": "1 Ir at 2.48 Å, 9 Ni at 2.49 to 2.54 Å and 2 Ge at 2.55 Å [cuboctahedron]", "Ir": "10 Ni at 2.48 to 2.61 Å and 2 Ir at 2.60 Å [cuboctahedron]", "Ge": "12 Ni (4 at 2.49, 4 at 2.50 and 4 at 2.55 Å) [cuboctahedron]"}, "shortest_distances_of_other_pairs_Å": {"Ge–Ge": 3.58, "Ir–Ge": 3.59}, "lowest_mixture_of_other_formulas": [{"formula": "Ni3Ge", "space_group": "Pm-3m", "share_of_atoms": 0.364, "formation_energy_eV_per_atom": -0.244, "structure_is_from": "the Materials Project"}, {"formula": "NiIr", "space_group": "I4_1/amd", "share_of_atoms": 0.364, "formation_energy_eV_per_atom": -0.021, "structure_is_from": "Alexandria"}, {"formula": "Ni", "share_of_atoms": 0.273}], "energy_above_that_mixture_meV_per_atom": 40}, "structure": {"cell": {"a": 12.872, "b": 3.584, "c": 5.687, "beta": 105.86}, "sites": [["Ni", "4i", 0.0877, 0, 0.4497], ["Ni", "4i", 0.1808, 0, 0.9145], ["Ni", "4i", 0.3672, 0, 0.8221], ["Ni", "4i", 0.4548, 0, 0.2744], ["Ir", "4i", 0.2763, 0, 0.3603], ["Ge", "2a", 0, 0, 0]], "relaxed_in": "r²SCAN", "before_relaxation": {"source": "a calculated one from the Alexandria database", "space_group": "C2/m", "cell": {"a": 12.915, "b": 3.641, "c": 5.754, "beta": 106.66}, "sites": [["Ni", "4i", 0.0885, 0, 0.4481], ["Ni", "4i", 0.181, 0, 0.9128], ["Ni", "4i", 0.3663, 0, 0.8226], ["Ni", "4i", 0.4551, 0, 0.2743], ["Ir", "4i", 0.2768, 0, 0.3625], ["Ge", "2a", 0, 0, 0]]}}, "notes_on_the_results": {"notes": ["The relaxed crystal is itself among the listed phases, one from Alexandria."]}, "run_times": {"relaxation_and_ground_state": ["The learned potential PET-OMat, first guess at the structure, which DFT may not use (11 atoms): 13 s on 4 vCPUs (AMD EPYC).", "r²SCAN single point, 2 runs (11 atoms): 19 s (392 k-points, light settings) and 20 s (80 k-points, spin-polarised) on 4 vCPUs (AMD EPYC).", "r²SCAN single point, 51 runs: from 9 s (11 atoms, 392 k-points, spin-polarised, light settings) to 63 s (22 atoms, 240 k-points, spin-polarised, light settings) on 16 vCPUs (AMD EPYC), summing to 21 min.", "r²SCAN relaxation, 6 runs: from 18 s (11 atoms, 336 k-points, 6 steps) to 3.0 min (22 atoms, 180 k-points, spin-polarised, 13 steps) on 16 vCPUs (AMD EPYC), summing to 7.5 min.", "r²SCAN single point, 3 runs (11 atoms, 392 k-points, spin-polarised, light settings): 2.7 to 3.4 min each on 16 vCPUs (AMD EPYC), summing to 8.9 min.", "r²SCAN single point with band energies, 2 runs (11 atoms, 864 k-points, bands at 241 k-points, spin-polarised): 32 to 43 s each on 16 vCPUs (AMD EPYC).", "r²SCAN single point with density of states (11 atoms, 196 k-points, 1,568-point k-mesh for the density of states, spin-polarised): 25 s on 16 vCPUs (AMD EPYC).", "r²SCAN+SOC single point with density of states (11 atoms, 196 k-points, 1,568-point k-mesh for the density of states): 98 s on 16 vCPUs (AMD EPYC).", "Together these used 11 vCPU-hours."]}}